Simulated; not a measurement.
{"formula": "Na3AgH4", "space_group": "Pmn2_1", "property": "electric field gradients and quadrupole couplings", "method": {"name": "r²SCAN", "program": "dft", "known_error": "In our tests on 74 crystals, 83 quadrupole couplings of various elements lay typically 10% from the measured ones, and within 25% four times in five, though small ones can be far off."}, "notes": ["The gradients are for atoms at rest. Vzz is the tensor's principal value of largest size. A coupling is the size of eQVzz/h, for the isotope's tabulated quadrupole moment Q (Stone, IAEA, INDC(NDS)-0833, 2021). A site's number counts its element's sites in the structure's order.", "Our tests had no ²H.", "The remaining notes are on the crystal's structure and ground state.", "The gap in r²SCAN is typically 20 to 30% too narrow, by our tests."], "caution": "Some of these results are doubtful; see the notes after them.", "values": {"sites": {"Na1": {"Vzz_1e21_V_per_m2": 0.38, "asymmetry": 0.7, "Vzz_axis": "at 63° to the line to its nearest atom, an H", "isotope": "23Na", "quadrupole_coupling_size_MHz": 0.965, "highest_NQR_line_MHz": 0.52}, "Na2": {"Vzz_1e21_V_per_m2": 0.3, "asymmetry": 0.62, "Vzz_axis": "at 74° to the line to its nearest atom, an H", "isotope": "23Na", "quadrupole_coupling_size_MHz": 0.757, "highest_NQR_line_MHz": 0.402}, "Ag": {"Vzz_1e21_V_per_m2": 1.35, "asymmetry": 0.86}, "H1": {"Vzz_1e21_V_per_m2": 0.41, "asymmetry": 0.05, "isotope": "2H", "quadrupole_coupling_size_MHz": 0.028, "highest_NQR_line_MHz": 0.021}, "H2": {"Vzz_1e21_V_per_m2": 0.4, "asymmetry": 0.18, "isotope": "2H", "quadrupole_coupling_size_MHz": 0.028, "highest_NQR_line_MHz": 0.022}, "H3": {"Vzz_1e21_V_per_m2": 0.41, "asymmetry": 0.1, "isotope": "2H", "quadrupole_coupling_size_MHz": 0.028, "highest_NQR_line_MHz": 0.022}}}, "structure": {"cell": {"a": 7.009, "b": 6.101, "c": 5.585}, "sites": [["Na", "2a", 0, 0.1267, 0], ["Na", "4b", 0.2453, 0.3253, 0.4985], ["Ag", "2a", 0, 0.8136, 0.4972], ["H", "2a", 0, 0.1043, 0.5884], ["H", "2a", 0, 0.8023, 0.1703], ["H", "4b", 0.2228, 0.684, 0.5931]], "relaxed_in": "r²SCAN", "starting_structure": "a calculated one from the Alexandria database"}, "ground_state": {"method": "r²SCAN", "program": "dft", "energy_above_hull_meV_per_atom": 42, "magnetic_order": "none"}, "notes_on_the_results": {"notes": ["Where the asymmetry is near 1, Vzz's sign and axis say little."]}, "run_times": {"this_property": ["r²SCAN single point with electric field gradients (16 atoms, 160 k-points): 29 s on 4 vCPUs (Intel Xeon)."]}}